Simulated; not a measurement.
{"formula": "CoCl2", "space_group": "R-3m", "property": "altermagnetism and spin splitting", "method": {"name": "r²SCAN+U+rVV10 (U = 2.3 eV on Co)", "program": "dft", "known_error": "Its classing of a given order agreed with a second analysis for all 137 antiferromagnets in our tests, so it is as sure as the calculated order and structure."}, "notes": ["The remaining notes are on the crystal's structure and ground state.", "In our tests on five chlorides and bromides, the gap in r²SCAN with a U was up to 1.5 eV too narrow.", "r²SCAN+U+rVV10 can choose the wrong magnetic order, or give one to a crystal that really has none."], "structure": {"cell": {"a": 3.555, "c": 17.174}, "sites": [["Co", "3a", 0, 0, 0], ["Cl", "6c", 0, 0, 0.2559]], "relaxed_in": "r²SCAN+U+rVV10 (U = 2.3 eV on Co)", "starting_structure": "a measured one from the Crystallography Open Database"}, "values": {"is_altermagnet": false, "largest_spin_moment_within_a_sphere_μB": 2.67}, "measured": ["Measured: ordered moment 3 μB (rhombohedral, for Co, neutron diffraction).", "Measured: ordered moment 3.1 μB (rhombohedral, for Co, neutron diffraction)."], "ground_state": {"method": "r²SCAN+U+rVV10", "program": "dft", "energy_above_hull_meV_per_atom": 0, "magnetic_order": "antiferromagnetic"}, "notes_on_the_results": {"notes": ["In the calculated order, spins are parallel out to 3.55 Å, and opposed in all of the Co–Co pairs at 6.08 Å and in none at 6.16 Å. The real crystal's pattern can be another.", "It isn't an altermagnet, since a translation takes one spin's atoms to the other's, which makes the two spins' bands the same at every k-point. None of the orders that were searched is one."]}}